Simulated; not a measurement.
{"formula": "Ba2SiO4", "space_group": "Pnma", "property": "large polarons", "method": {"name": "r²SCAN, by Fröhlich's model and Feynman's solution of it, from the band masses, the Born charges and the vibrations at Γ", "program": "dft", "known_error": "In our tests on six simple semiconductors and halides, the electrons' coupling lay within 20% of the value that follows from measurements in five (listed by Devreese, arXiv:cond-mat/0004497) and was half of it in CuCl (whose measured phonon we took from memory), and holes, edges of d or f bands and compounds of Pb, Bi or Po weren't tested."}, "notes": ["Masses are in electron masses, at the polar phonons' energy from each band edge, and α is the Fröhlich coupling. The model leaves out short-range forces, which can trap a carrier whatever its α.", "The remaining notes are on the crystal's structure and ground state.", "A crystal with this formula and space group has been made, but this one began from another, predicted structure, and needn't have the same arrangement of atoms.", "The gap in r²SCAN is typically 20 to 30% too narrow, by our tests."], "caution": "Some of these results are doubtful; see the notes after them.", "values": {"electron_frohlich_coupling": null, "electron_polaron_binding_meV": null, "electron_polaron_mass_m_e": null, "hole_frohlich_coupling": null, "hole_polaron_binding_meV": null, "hole_polaron_mass_m_e": null, "mean_longitudinal_polar_phonon_meV": null}, "structure": {"cell": {"a": 12.387, "b": 7.808, "c": 5.415}, "sites": [["Ba", "4a", 0, 0, 0], ["Ba", "4c", 0.2145, 0.25, 0.4833], ["Si", "4c", 0.3985, 0.25, 0.9365], ["O", "4c", 0.022, 0.25, 0.6811], ["O", "4c", 0.4059, 0.25, 0.2378], ["O", "8d", 0.1639, 0.5799, 0.3259]], "relaxed_in": "r²SCAN", "starting_structure": "a guess, made by putting other elements into a known structure and scaling its cell"}, "ground_state": {"method": "r²SCAN", "program": "dft", "energy_above_hull_meV_per_atom": 104, "magnetic_order": "none"}, "notes_on_the_results": {"notes": ["A vibration at Γ is too near zero to tell whether the crystal would distort. It lies at 13i cm⁻¹, and its kinetic energy is 92% Ba.", "ε∞ is 2.94. What follows is for the undistorted crystal, and leaves out any vibration that stays imaginary with the long wave's own field. By the others, 1/ε∞ − 1/ε₀, as a mean over directions, is 0.250. The longitudinal polar modes that screen most lie between 26 and 114 meV. One mean stands for them only roughly. Of all this, only ε∞ counts as a value.", "Electrons, at Γ: the conductivity mass is 0.70, and α uses ⟨√m⟩² = 0.70. Summed over the polar modes, α is 3.86, and with a mean phonon of 44 meV the length √(ħ/2mω) is 11.1 Å. The polaron is bound by 179 meV, and its mass is 1.7. None of these numbers for the electrons counts as a value, since the crystal may distort.", "Holes, at Γ: the conductivity mass is 1.8, and α uses ⟨√m⟩² = 2.0. Summed over the polar modes, α is 6.51, and with a mean phonon of 44 meV the length √(ħ/2mω) is 6.6 Å. The polaron is bound by 323 meV, and its mass is 40. With the band's anisotropy, the coupling is taken to add to the polaron's mass as α = 7.58 would in a round band. By direction and band, the masses run from about 0.89 to 3.8 or more, so one mass stands for them only roughly. The polaron's binding and mass are unsure, since so strongly coupled a carrier may well trap itself and hop, which a large polaron's model doesn't describe. None of these numbers for the holes counts as a value, since the crystal may distort.", "The remaining notes are on the crystal's structure and ground state.", "The crystal lies 104 meV per atom above another structure of this formula, one from the Materials Project in space group Pnma too but with its atoms arranged differently."]}, "run_times": {"this_property": ["r²SCAN DFPT Γ-point phonons, permittivity and Born charges with their ground state (28 atoms, 24 k-points, further k-points of its own for the field's response): 97 s on 16 vCPUs (Intel Xeon).", "r²SCAN single point with band energies (28 atoms, 24 k-points, bands at 56 k-points): 16 s on 16 vCPUs (Intel Xeon).", "Together these used 30 vCPU-minutes."]}}